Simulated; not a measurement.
{"formula": "Cs2SrMgSb2", "space_group": "Ibam", "property": "electric field gradients and quadrupole couplings", "method": {"name": "r²SCAN+rVV10", "program": "dft", "known_error": "In our tests on 74 crystals, 83 quadrupole couplings of various elements lay typically 10% from the measured ones, and within 25% four times in five, though small ones can be far off."}, "notes": ["The gradients are for atoms at rest. Vzz is the tensor's principal value of largest size. A coupling is the size of eQVzz/h, for the isotope's tabulated quadrupole moment Q (Stone, IAEA, INDC(NDS)-0833, 2021).", "Spin–orbit coupling is left out, which can move the gradients at and beside Sb. In our tests it moved some heavy elements' by next to nothing, and Bi's in Bi₂Se₃ by over half.", "The remaining notes are on the crystal's structure and ground state.", "The gap in r²SCAN+rVV10 is typically 20 to 30% too narrow, by our tests."], "values": {"sites": {"Cs": {"Vzz_1e21_V_per_m2": -5.13, "asymmetry": 0.7, "isotope": "133Cs", "quadrupole_coupling_size_MHz": 0.426, "highest_NQR_line_MHz": 0.086}, "Sr": {"Vzz_1e21_V_per_m2": 5.65, "asymmetry": 0.49, "isotope": "87Sr", "quadrupole_coupling_size_MHz": 41.6, "highest_NQR_line_MHz": 6.8}, "Mg": {"Vzz_1e21_V_per_m2": 0.39, "asymmetry": 0.64, "isotope": "25Mg", "quadrupole_coupling_size_MHz": 1.87, "highest_NQR_line_MHz": 0.524}, "Sb": {"Vzz_1e21_V_per_m2": -10.5, "asymmetry": 0.71, "Vzz_axis": "at 86° to its shortest bond (to Mg)", "isotope": "121Sb", "quadrupole_coupling_size_MHz": 138, "highest_NQR_line_MHz": 38.4}}}, "structure": {"cell": {"a": 7.589, "b": 17.316, "c": 7.547}, "sites": [["Cs", "8j", 0.2384, 0.3188, 0], ["Sr", "4a", 0, 0, 0.25], ["Mg", "4b", 0.5, 0, 0.25], ["Sb", "8j", 0.2197, 0.592, 0]], "relaxed_in": "r²SCAN+rVV10", "starting_structure": "a calculated one from the Alexandria database"}, "ground_state": {"method": "r²SCAN+rVV10", "program": "dft", "energy_above_hull_meV_per_atom": 23, "magnetic_order": "none"}, "notes_on_the_results": {"notes": ["By Löwdin's projections, Sb's p orbital along the axis of Vzz holds 1.43 electrons, and the two across it 1.42 each on average. These counts move charge from anions to cations, so they compare only between sites with like neighbours, and to about 0.03 electron. In our tests an imbalance of under 0.2 electron followed the gradient poorly."]}, "run_times": {"this_property": ["r²SCAN+rVV10 single point with electric field gradients (12 atoms, 75 k-points): 42 s on 4 vCPUs (Intel Xeon).", "r²SCAN+rVV10 single point (12 atoms, 75 k-points): 81 s on 4 vCPUs (Intel Xeon).", "Together these used 8.2 vCPU-minutes."]}}